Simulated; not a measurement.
{"formula": "Ta2O5", "space_group": "C2/c", "property": "a dopant's or impurity's charge states, levels and formation energy", "of": {"defect": "P on Ta's site"}, "series": ["Guests on Ta's site in Ta2O5 (C2/c)", "P on Ta's site in different crystals"], "results": {"r²SCAN": {"method": {"name": "r²SCAN supercell at one k-point, searched from several starting structures in PBEsol, corrected for its size, and set against HSE06's band edges, with the energies of the states that are stable or nearly so from a larger supercell of 168 atoms", "program": "VASP 6.6.1 for the supercells and the alignment of the band edges, and our DFT code for the host's permittivities, gap in HSE06 and competing phases, with our own scripts for the search, the relaxations and the size correction", "known_error": "As it's run here, against 16 measured levels of s and p elements on a site (12 in Si or Ge), this method was 0.09 eV off on average, or 7% of the gap (34% at worst), where guessing mid-gap is 31% off. That passed our mark. It gave no value for 2 more. The tests of the method as it's run here weren't blind: the calculation, and our rules for which values count, were refined after results on those cases had been seen, though nothing was fitted to them. Formation energies were checked only for 8 interstitial 3d metals in Si, and were 0.43 eV (16%) from measured ones on average, and mostly too low.", "formation_energies": "They are VASP's, all raised by 0.10 eV, which is our DFT code's difference from it on single points at a charge of 0, each with its own elements. That is because VASP's PAW files here are lighter."}, "values": {"host_band_gap_in_HSE06_eV": 4.74, "stable_charges": [0, -2], "further_charges_may_be_stable": true, "transition_levels": [{"charges": "0/-2", "above_valence_band_eV": 4.18, "below_conduction_band_eV": 0.56}], "formation_energy_with_fermi_level_at_valence_band_top_eV": {"0": 2.48, "-1": 7.14, "-2": 10.83}, "formation_energy_with_fermi_level_in_mid_gap_eV": 2.48, "growth_for_these_energies": {"favours_the_defect": "most", "chemical_potentials_from_elements_at_0_K_eV": {"P": -6.45, "Ta": -8.07}, "in_equilibrium_with": ["solid Ta₉O₂₁(PO₄) from the Materials Project"]}}, "bader_charges": {"method": "Bader's partition of r²SCAN's density in our DFT code, on VASP's structures and spins, in units of e. They are usually much smaller than formal charges.", "by_the_cell's_charge": {"+2": {"guest": 3.88, "atom_that_it_replaces": 3.05, "nearest_neighbours": [{"element": "O", "count": 4, "mean_charge": -1.33, "in_the_perfect_crystal": -1.2}]}, "+1": {"guest": 3.9, "atom_that_it_replaces": 3.05, "nearest_neighbours": [{"element": "O", "count": 4, "mean_charge": -1.47, "in_the_perfect_crystal": -1.16}]}, "0": {"guest": 3.9, "atom_that_it_replaces": 3.05, "nearest_neighbours": [{"element": "O", "count": 4, "mean_charge": -1.48, "in_the_perfect_crystal": -1.16}]}, "−2": {"guest": 2.44, "atom_that_it_replaces": 3.05, "nearest_neighbours": [{"element": "O", "count": 3, "mean_charge": -1.38, "in_the_perfect_crystal": -1.17}]}}}, "second_code": {"method": "Our DFT code repeated the stable states in r²SCAN as single points on VASP's structures and spins, with its own PAW files and its own energies of the elements. It then searched each for a lower electronic state, with the spin free and the atoms held. The structures, the band edges, any change in a larger supercell and any hydrogen-like estimate are taken from the first calculation, so those aren't checked.", "levels_above_valence_band": {"(0/−2)": {"VASP_eV": 4.18, "dft_eV": 4.18, "difference_as_percent_of_the_gap": 0.2}}, "formation_energy_from_the_elements_in_mid_gap": {"VASP_eV": 4.01, "dft_eV": 4.1, "difference_as_percent": 2.4}, "search_by_charge": {"+2": "It found no state more than 0.05 eV lower.", "+1": "It found no state more than 0.05 eV lower.", "0": "It found no state more than 0.05 eV lower.", "−2": "It found no state more than 0.05 eV lower."}}}, "HSE06": {"method": {"name": "HSE06 supercell at one k-point, with the atoms relaxed from where r²SCAN left them after a search in PBEsol, and corrected for its size, with r²SCAN's changes of energy in a larger supercell of 168 atoms", "program": "Our DFT code, after the semilocal runs in VASP 6.6.1, with our own scripts for the search, the relaxations and the size correction", "known_error": "As it's run here, against 18 measured levels of s and p elements on a site (13 in Si or Ge), this method was 0.08 eV off on average, or 9% of the gap (36% at worst), and mostly too high, where guessing mid-gap is 32% off. That passed our mark. The tests of the method as it's run here weren't blind: the calculation, and our rules for which values count, were refined after results on those cases had been seen, though nothing was fitted to them."}, "values": {"host_band_gap_eV": 4.75, "stable_charges": null, "transition_levels": [{"charges": "+2/0", "above_valence_band_eV": null, "below_conduction_band_eV": null}, {"charges": "0/-2", "above_valence_band_eV": 4.31, "below_conduction_band_eV": 0.44}]}}, "DD-RSH-CAM": {"method": {"name": "DD-RSH-CAM supercell at one k-point, with the atoms relaxed from where r²SCAN left them after a search in PBEsol, and corrected for its size, with r²SCAN's changes of energy in a larger supercell of 168 atoms", "program": "Our DFT code, after the semilocal runs in VASP 6.6.1, with our own scripts for the search, the relaxations and the size correction", "known_error": "As it's run here, against 16 measured levels of s and p elements on a site (13 in Si or Ge), this method was 0.10 eV off on average, or 10% of the gap (42% at worst), and mostly too high, where guessing mid-gap is 31% off. That passed our mark. It gave no value for 2 more. The tests of the method as it's run here weren't blind: the calculation, and our rules for which values count, were refined after results on those cases had been seen, though nothing was fitted to them."}, "values": {"host_band_gap_eV": 5.64, "stable_charges": null, "transition_levels": [{"charges": "+2/+1", "above_valence_band_eV": null, "below_conduction_band_eV": null}, {"charges": "+1/0", "above_valence_band_eV": null, "below_conduction_band_eV": null}, {"charges": "0/-2", "above_valence_band_eV": 5.08, "below_conduction_band_eV": 0.57}]}}}, "formation_energy_from_the_elements_in_mid_gap": {"about": "The guest comes from its element at 0 K, and any atom that it replaces returns to its own, so no compound limits their chemical potentials. The Fermi level is in the middle of HSE06's gap, and each method has its own lowest charge there. The elements have r²SCAN's structures and magnetic orders in each method, but for weak moments and moves worth under 0.05 eV, and any change that r²SCAN found in a larger supercell is added in each. Unless it's noted otherwise, the r²SCAN and rev-vdW-DF2 values are VASP's, shifted by our DFT code's difference from it on single points in r²SCAN. The HSE06 value comes from the same code and supercells as its levels, with no dispersion forces. The rev-vdW-DF2 value comes from single points in VASP on r²SCAN's structures and spins, at each charge within 0.5 eV of the lowest in r²SCAN. HSE06's and rev-vdW-DF2's formation energies haven't been checked against measurements. HSE06's value rests on elemental Ta, and a hybrid is poorly suited to a metal with partly filled d bands.", "r²SCAN": {"program": "VASP, shifted towards our DFT code", "charge": 0, "energy_eV": 4.1}, "HSE06": {"program": "our DFT code", "charge": 0, "energy_eV": 3.73, "by_charge_with_fermi_level_at_valence_band_top_eV": {"0": 3.73, "−2": 12.36}}, "rev-vdW-DF2": {"program": "VASP, shifted towards our DFT code", "charge": 0, "energy_eV": 4.19}, "agreement": {"on_the_sign": "they agree", "spread_eV": 0.46, "spread_as_percent_of_the_mean_size": 11}}, "explaining_quantities": {"about": "These are for the first supercell, and the charges that came out stable, except those whose energy is only an estimate. Each functional relaxes from the last one's structure, and stops once it's predicted to gain under 8 meV more (16 in r²SCAN, after its first step), so distances may be a few hundredths of an Å off its own minimum, or still the last one's. One k-point can split bonds that should be equal, by as much as 6% for a soft centre in a narrow gap, and so a splitting of that size doesn't show a real distortion. A guest's move off its site may be false too. Orbitals are Kohn–Sham ones at the supercell's one k-point, which misses the band edges, and count from that functional's own valence-band top with no correction for the cell's charge, so they aren't transition levels. The nearest atoms needn't all be bonded.", "host_band_edges_on_r²SCAN's_structure_with_the_mean_potentials_aligned": {"r²SCAN": {"valence_band_top_eV": 0.0, "conduction_band_bottom_eV": 3.63}, "HSE06": {"valence_band_top_eV": -0.72, "conduction_band_bottom_eV": 4.02}}, "host_static_permittivity_in_r²SCAN_principal_values": [20.1, 29.1, 47.3], "r²SCAN": {"moments_and_shares": "within VASP's atomic spheres", "nearest_atoms_of_the_replaced_atom_Å": {"O": [1.84, 1.91, 1.99, 1.99, 2.13, 2.16]}, "by_charge": {"+2": {"is_settled": false, "nearest_atoms_Å": {"O": [1.51, 1.54, 1.54, 1.65, 2.53, 2.89]}, "guest_off_its_site_Å": 0.64, "largest_move_of_a_host_atom_Å": 1.19, "the_cell's_moment_μB": 0, "highest_filled_orbital": {"eV": -0.02, "percent_on_the_guest": 0}, "lowest_empty_orbital": {"eV": 3.65, "percent_on_the_guest": 0}}, "+1": {"is_settled": false, "nearest_atoms_Å": {"O": [1.5, 1.54, 1.55, 1.59, 3.05], "Ta": [2.79]}, "guest_off_its_site_Å": 1.62, "largest_move_of_a_host_atom_Å": 0.42, "the_cell's_moment_μB": 1, "moment_on_the_guest_μB": 0.0, "highest_filled_orbital": {"eV": -0.03, "percent_on_the_guest": 0}, "lowest_empty_orbital": {"eV": 1.29, "percent_on_the_guest": 0}}, "0": {"nearest_atoms_Å": {"O": [1.5, 1.54, 1.55, 1.59, 3.04], "Ta": [2.79]}, "guest_off_its_site_Å": 1.62, "largest_move_of_a_host_atom_Å": 0.42, "the_cell's_moment_μB": 0, "highest_filled_orbital": {"eV": -0.02, "percent_on_the_guest": 0}, "lowest_empty_orbital": {"eV": 3.73, "percent_on_the_guest": 0}}, "-2": {"nearest_atoms_Å": {"O": [1.61, 1.65, 1.69, 2.58, 2.61, 2.65]}, "guest_off_its_site_Å": 0.43, "largest_move_of_a_host_atom_Å": 0.29, "the_cell's_moment_μB": 0, "highest_filled_orbital": {"eV": 2.08, "percent_on_the_guest": 37}, "lowest_empty_orbital": {"eV": 3.71, "percent_on_the_guest": 0}}}}, "HSE06": {"moments_and_shares": "Hirshfeld's and Voronoi's, in our DFT code", "nearest_atoms_of_the_replaced_atom_Å": {"O": [1.83, 1.91, 1.98, 1.99, 2.12, 2.15]}, "by_charge": {"+2": {"is_settled": false, "nearest_atoms_Å": {"O": [1.51, 1.52, 1.53, 1.64, 2.51, 2.92]}, "guest_off_its_site_Å": 0.66, "largest_move_of_a_host_atom_Å": 1.23, "the_cell's_moment_μB": 0, "highest_filled_orbital": {"eV": -0.03, "percent_on_the_guest": 0}, "lowest_empty_orbital": {"eV": 4.9, "percent_on_the_guest": 0}}, "0": {"is_settled": false, "nearest_atoms_Å": {"O": [1.5, 1.54, 1.54, 1.59, 3.03], "Ta": [2.78]}, "guest_off_its_site_Å": 1.62, "largest_move_of_a_host_atom_Å": 0.44, "the_cell's_moment_μB": 0, "highest_filled_orbital": {"eV": -0.04, "percent_on_the_guest": 0}, "lowest_empty_orbital": {"eV": 4.88, "percent_on_the_guest": 0}}, "-2": {"is_settled": false, "nearest_atoms_Å": {"O": [1.6, 1.64, 1.69, 2.61, 2.65, 2.67]}, "guest_off_its_site_Å": 0.44, "largest_move_of_a_host_atom_Å": 0.31, "the_cell's_moment_μB": 0, "highest_filled_orbital": {"eV": 2.36, "percent_on_the_guest": 43}, "lowest_empty_orbital": {"eV": 4.84, "percent_on_the_guest": 0}}}}, "DD-RSH-CAM": {"moments_and_shares": "Hirshfeld's and Voronoi's, in our DFT code", "nearest_atoms_of_the_replaced_atom_Å": {"O": [1.82, 1.9, 1.98, 1.99, 2.12, 2.14]}, "by_charge": {"+2": {"is_settled": false, "nearest_atoms_Å": {"O": [1.5, 1.51, 1.52, 1.62, 2.5, 2.94]}, "guest_off_its_site_Å": 0.68, "largest_move_of_a_host_atom_Å": 1.25, "the_cell's_moment_μB": 0, "highest_filled_orbital": {"eV": -0.03, "percent_on_the_guest": 0}, "lowest_empty_orbital": {"eV": 5.8, "percent_on_the_guest": 0}}, "+1": {"is_settled": false, "nearest_atoms_Å": {"O": [1.49, 1.52, 1.53, 1.57, 3.02], "Ta": [2.78]}, "guest_off_its_site_Å": 1.67, "largest_move_of_a_host_atom_Å": 0.46, "the_cell's_moment_μB": 1, "moment_on_the_guest_μB": 0.0, "highest_filled_orbital": {"eV": -0.05, "percent_on_the_guest": 0}, "lowest_empty_orbital": {"eV": 4.32, "percent_on_the_guest": 0}}, "0": {"is_settled": false, "nearest_atoms_Å": {"O": [1.48, 1.52, 1.53, 1.58, 3.02], "Ta": [2.78]}, "guest_off_its_site_Å": 1.64, "largest_move_of_a_host_atom_Å": 0.47, "the_cell's_moment_μB": 0, "highest_filled_orbital": {"eV": -0.05, "percent_on_the_guest": 0}, "lowest_empty_orbital": {"eV": 5.79, "percent_on_the_guest": 0}}, "-2": {"is_settled": false, "nearest_atoms_Å": {"O": [1.58, 1.62, 1.67, 2.67, 2.72, 2.73]}, "guest_off_its_site_Å": 0.48, "largest_move_of_a_host_atom_Å": 0.35, "the_cell's_moment_μB": 0, "highest_filled_orbital": {"eV": 2.62, "percent_on_the_guest": 47}, "lowest_empty_orbital": {"eV": 5.74, "percent_on_the_guest": 0}}}}}, "structure": {"host": {"relaxed_in": "r²SCAN", "relaxed_by": "our DFT code", "cell": {"a": 12.823, "b": 4.867, "c": 5.535, "beta": 103.8}, "sites": [["Ta", "8f", 0.1403, 0.2463, 0.2657], ["O", "4e", 0, 0.1033, 0.25], ["O", "8f", 0.1103, 0.4453, 0.9752], ["O", "8f", 0.2049, 0.0705, 0.6276]], "starting_structure": "a calculated one from the Open Quantum Materials Database"}, "defect_in_r²SCAN": {"supercell_vectors_Å": [[6.411, -7.301, 0.028], [-7.755, -2.434, 5.341], [-5.068, -7.301, -5.397]], "the_16_nearest_atoms_from_the_guest_by_charge_Å": {"+2, not settled": [["O", 0.03, 0.91, -1.21], ["O", 0.93, -1.21, -0.15], ["O", -1.42, -0.4, 0.43], ["O", 0.44, 1.03, 1.22], ["O", 1.93, 1.01, 1.29], ["O", -0.95, -1.67, -2.16], ["O", 0.58, -0.89, 2.86], ["O", -2.75, 1.64, -0.67], ["Ta", 0.85, -2.36, -2.17], ["Ta", -3.38, 0.1, 0.4], ["Ta", 0.83, 2.61, -2.05], ["O", 2.64, 1.63, -1.48], ["O", 1.85, -0.78, -2.84], ["O", 1.17, 3.32, -0.14], ["O", -0.48, -3.3, 1.72], ["O", 3.63, -0.84, -0.65]], "+1, not settled": [["O", 1.11, 0.02, -1.01], ["O", 0.38, 0.68, 1.33], ["O", -0.57, -1.41, 0.32], ["O", -1.31, 0.62, -0.65], ["Ta", -2.56, -1.06, 0.32], ["O", -2.43, -0.02, 1.84], ["O", 0.14, 2.17, -2.34], ["O", -0.49, 3.16, 0.35], ["O", 2.26, 2.36, -0.28], ["Ta", 1.95, 1.5, -2.22], ["O", 3.2, -0.01, 1.18], ["Ta", -1.64, 1.56, -2.57], ["O", 0.13, -2.62, -2.33], ["Ta", 0.58, 1.49, 3.14], ["O", 1.57, -1.83, 2.6], ["O", 2.38, -2.63, -0.36]], "0": [["O", 1.12, 0.02, -1.0], ["O", 0.37, 0.68, 1.33], ["O", -0.57, -1.41, 0.32], ["O", -1.31, 0.62, -0.65], ["Ta", -2.56, -1.07, 0.32], ["O", -2.42, -0.03, 1.85], ["O", 0.14, 2.17, -2.33], ["O", -0.55, 3.19, 0.33], ["O", 2.24, 2.36, -0.28], ["Ta", 1.95, 1.51, -2.22], ["Ta", -1.63, 1.55, -2.56], ["O", 3.2, 0.0, 1.19], ["O", 0.11, -2.62, -2.29], ["Ta", 0.57, 1.48, 3.15], ["O", 1.55, -1.81, 2.62], ["O", -2.65, -1.76, -1.64]], "-2": [["O", 0.09, 0.78, -1.4], ["O", -1.45, -0.78, -0.12], ["O", -0.45, 1.24, 1.05], ["O", 2.35, 0.69, 0.82], ["O", 1.44, -2.03, -0.8], ["O", 0.67, -1.18, 2.28], ["O", -2.66, 1.26, -1.23], ["Ta", -3.29, -0.28, -0.13], ["O", 1.35, 3.03, -0.65], ["O", -0.8, -1.97, -2.69], ["Ta", 0.95, 2.13, -2.55], ["Ta", -0.36, 2.12, 2.71], ["Ta", 2.43, -0.32, 2.54], ["O", 2.79, 1.24, -2.0], ["O", -3.28, 0.65, 1.46], ["Ta", 3.16, 2.13, -0.06]]}}}, "notes": {"on all the methods": ["Charges from +2 to −2 were calculated, in a supercell of 70 atoms whose images lie 9.7 Å apart. There, at one mean-value k-point, away from Γ, VASP relaxed 109 defect structures with PBEsol, and then, with r²SCAN, the best at each charge that the defect held. A relaxation stops, often at its first step in the second functional, once it is predicted to gain under 4 meV more in the first or 8 meV in the second (16 after its first step), and that gain is counted. One that runs out of steps may have up to 50 meV left. The size correction (after Kumagai and Oba) uses a static permittivity of 20 to 47 by axis. Of the structures in PBEsol, 48 began from random distortions, at charges of +2, 0, −1 and −2, and three of these came to no usable end. Where PBEsol left other forms near the best there, the lowest few were relaxed in r²SCAN too. Last, eight in PBEsol began from the best structure of a nearby charge. That stage, with its finds carried to nearby charges, lowered the first supercell's own state by 1.42 eV at +1 and 0.68 eV at 0. Since the first supercell's size can decide between close structures, one more of them, at a charge of +2, was relaxed in r²SCAN in a larger one too. No clearly lower state came of that.", "An electron that might trap itself beside it wasn't sought.", "This P has no valence electron left to give once the defect's charge is 0, so at +2 the further holes are on the host's atoms.", "Only the nearest neighbours are listed, so longer bonds may be left out.", "Every value leaves out spin–orbit coupling, which in r²SCAN narrows the host's gap by 0.03 eV (1%).", "The host was relaxed with its symmetry kept. On a coarser k-mesh that both codes took, VASP's gap with the supercell's PAW files differs from our DFT code's in HSE06 by −0.093 eV (−2.0%), and in DD-RSH-CAM by −0.162 eV (−2.9%). The conduction-band bottom is set by our DFT code's gap, so depths below it from VASP's cells would change by as much against VASP's own.", "DD-RSH-CAM's share of exact exchange comes from the electronic permittivity in r²SCAN, and wasn't made self-consistent. Fitted to the screening in the random-phase approximation on r²SCAN's bands, its inverse range is 1.43 Å⁻¹.", "The search can still miss a lower structure. In 91 settled defects of a random sample, twelve further random starting structures at each charge that they held lowered the least energy at some Fermi level by over 0.1 eV in 11, in r²SCAN's first supercell. The median of those falls was 0.4 eV (17% of the gap), and the largest 1.9 eV. Counting unstable charges too, 27 of 424 states fell by over 0.1 eV. This record's values include no such further random structures.", "To scale any error here, 0.1 eV is 2.1% of this crystal's gap in HSE06. The tests and other runs of ours that the methods' notes cite mostly used earlier builds of the programs."], "on r²SCAN": ["Aligned by the mean electrostatic potential, HSE06's valence-band top lies 0.72 eV below r²SCAN's, and its conduction-band bottom 0.39 eV above r²SCAN's, whose gap is 3.63 eV with the supercell's settings. Unless it is said below, a deep level stays put while those edges move, so its depth changes by that edge's shift.", "With r²SCAN, VASP also relaxed the states that are stable or nearly so in a larger supercell, of 168 atoms whose images lie 12.8 Å apart, and corrected them likewise. That changed their energies by +0.27 eV at +2, +0.04 eV at +1, −0.01 eV at 0, +0.01 eV at −1 and +0.11 eV at −2. The results include those changes, while the structures and the relaxation that follows a capture are the first cell's. Any other charge takes the change of the nearest one that was repeated. Counting from the valence-band top, the first cell alone gave (+2/+1) at 1.05 eV; (+1/0) at 1.08 eV; (0/−2) at 4.11 eV. Not all of that is settled. A still larger cell might move (+2/+1) by up to as much again, either way.", "The level (0/−2) takes more than one electron at once (negative U), and there the charge −1 lies 0.48 eV higher.", "At a charge of 0, it has 4 O at 1.50 to 1.59 Å, where Ta had 6 O at 1.84 to 2.15 Å (of which 3 O are now 3.42 to 3.60 Å away), and lies 1.6 Å off the site. At a charge of +1, with one unpaired electron and 69% of the atoms' spin on one O, it has 4 O at 1.50 to 1.59 Å, where Ta had 6 O at 1.84 to 2.15 Å (of which 3 O are now 3.41 to 3.57 Å away), and lies 1.6 Å off the site. At a charge of +2, it has 4 O at 1.51 to 1.65 Å, where Ta had 6 O at 1.84 to 2.15 Å (of which 2 O are now 2.53 to 3.05 Å away), and lies 0.6 Å off the site, and one O atom has moved 1.2 Å towards the defect's site, and two O have formed a bond of 1.49 Å. At a charge of −2, it has 3 O at 1.61 to 1.69 Å, where Ta had 6 O at 1.84 to 2.15 Å (of which 3 O are now 2.58 to 2.65 Å away), and lies 0.4 Å off the site.", "Of that relaxation, 0.26 eV is the correction for the cell's size, mostly for the ions' polarisation beyond it. The motion and its forces are only those within the cell. By the forces that set off that motion, the phonons' mean energy is 85 meV, and so the Huang–Rhys factor is 14. That makes the band 0.75 eV wide at half its height in the cold, and 0.77 eV at 300 K. The two states' parabolas cross 1.3 eV up, which is the classical barrier to capture without light. Any error in HSE06's gap passes into these energies. That isn't among the levels above, since the state at a charge of −1 misses being stable by 0.48 eV where it comes nearest. In that state, with one unpaired electron and 47% of the atoms' spin on one P, it has 3 O at 1.52 to 1.56 Å, where Ta had 6 O at 1.84 to 2.15 Å (of which 3 O are now 2.54 to 2.72 Å away), and lies 0.6 Å off the site. Stiff modes rule the phonons' mean energy, so the Huang–Rhys factor is a lower bound. The hole is taken from its band's edge, though by this method it first traps itself in this crystal, by 0.50 eV, which would lower the zero-phonon line by as much. In our tests of an earlier version of this method in GaN, emission peaks were 0.15 to 0.9 eV too low, or 4 to 26% of its gap.", "At a charge of +1, but for the move of the valence-band top to HSE06's, holes are bound hardly more deeply than in the perfect crystal, if at all, and may lie on the host. So that charge isn't counted. Whether a charge more positive than 0 is stable isn't known, since that turns on an energy that this method can't give.", "These numbers aren't settled, and are only for information. With the Fermi level at the valence-band top, the formation energy came out at 0.63 eV at a charge of +2 and 1.46 eV at +1. Counted from the valence-band top, the runs put the level (+2/+1) at 0.83 eV and the level (+1/0) at 1.03 eV.", "O₂ is taken as no richer than at 1000 K and 1 bar, and all else is at 0 K.", "In such a compound of Ta, HSE06's gap may be too wide as well as too narrow, and the levels' depths err with it. The edges' error also passes into the formation energies of charged states, and of those with a shallow or localised carrier.", "The chemical potentials rest on energies at 0 K in r²SCAN, by our DFT code, of the elements, the host and any competing phases, each relaxed within its symmetry and searched for lower magnetic states in small cells. Those phases were picked from lists of known and predicted crystals by earlier calculations and learned potentials' estimates, so one may have been missed. Unmeasured cells that seem to be only the host with a little of the guest weren't counted.", "The formation energy depends only on the difference between the two chemical potentials, and other pairs may give the same.", "The potentials depend on a compound of which our lists have no measured structure. If it isn't really so stable, the defect would usually cost less.", "Between the charges +2 and +1 this P's Bader charge changes by only 0.02 e, so the carriers that make that difference probably lie mostly on the host's atoms.", "Between the charges +1 and 0 this P's Bader charge changes by only 0.01 e, so the carriers that make that difference probably lie mostly on the host's atoms."], "on HSE06": ["Our DFT code then relaxed the perfect cell and five of the defect's structures in HSE06, on the same lattice. The perfect cell's atoms moved by up to 0.04 Å, which gained 0.10 eV, and the defect's structures were given the same moves beforehand. The valence-band top and the gap of 4.75 eV are HSE06's by our DFT code for the crystal's own cell, whose atoms were relaxed likewise, but on a k-mesh and with its symmetry kept. That widened the gap by 0.01 eV.", "The study in r²SCAN has these doubts. At a charge of +1, but for the move of the valence-band top to HSE06's, holes are bound hardly more deeply than in the perfect crystal, if at all, and may lie on the host. So that charge isn't counted. Whether a charge more positive than 0 is stable isn't known, since that turns on an energy that this method can't give. The hybrid started only from its structures, so a level beside a charge of +1 isn't settled here either.", "At each structure's end our DFT code searched for a lower electronic state, with the net spin free. The atoms were held in that search, so it can miss a state that is lower only once they have moved. For the states that count it found none more than 0.03 eV lower.", "With r²SCAN, VASP also relaxed the states that are stable or nearly so in a larger supercell, of 168 atoms whose images lie 12.8 Å apart, and corrected them likewise. That changed their energies by +0.27 eV at +2, +0.04 eV at +1, −0.01 eV at 0, +0.01 eV at −1 and +0.11 eV at −2. HSE06 wasn't run in that cell, and its energies at those charges are given the same changes. A still larger cell might move a level by up to as much again, either way. Any other charge takes the change of the nearest one that was repeated.", "As the Fermi level rises through the gap, the defect's charge seems to go from +2 to 0, then −2. (+2/0) isn't settled, and came out 1.02 eV above the valence-band top and 3.73 eV below the conduction-band bottom. It takes more than one electron at once, but there the charge +1 lies 0.00 eV higher, so near that a negative U isn't shown. (0/−2) lies 4.31 eV above the valence-band top and 0.44 eV below the conduction-band bottom. It takes more than one electron at once (negative U), and there the charge −1 lies 0.67 eV higher.", "Counting from the valence-band top, the study from r²SCAN's energies, in HSE06's gap of 4.74 eV on r²SCAN's structure, has (+2/+1) at 0.83 eV; (+1/0) at 1.03 eV; (0/−2) at 4.18 eV. Not all of that study's levels are settled.", "At a charge of 0, it has 4 O at 1.50 to 1.59 Å, where Ta had 6 O at 1.83 to 2.15 Å (of which 3 O are now 3.44 to 3.63 Å away), and lies 1.6 Å off the site. At a charge of −2, it has 3 O at 1.60 to 1.69 Å, where Ta had 6 O at 1.83 to 2.15 Å (of which 3 O are now 2.61 to 2.67 Å away), and lies 0.4 Å off the site.", "The defect's own relaxation in HSE06 gained 0.06 eV at +2, 0.05 eV at +1, 0.04 eV at 0, 0.04 eV at −1 and 0.03 eV at −2.", "The following capture's numbers are only for information, and aren't settled, since one of its two states isn't counted as stable. At a charge of +2 the defect can capture an electron from the conduction-band bottom, which frees 3.72 eV. Its luminescence isn't settled, since with the atoms held the charge of +1 didn't stay on the defect, so these numbers are only for information. The atoms then move, by 14.1 amu^½ Å in mass-weighted distance, and give 3.56 eV to phonons, so the emission peaks at 0.16 eV. Of that relaxation, 0.19 eV is the correction for the cell's size, mostly for the ions' polarisation beyond it. The motion and its forces are only those within the cell. Any error in HSE06's gap passes into these energies. So this capture's relaxation probably includes a step from one well to another, which one pair of parabolas doesn't describe, and no phonon energy, Huang–Rhys factor, barrier or width is given. This capture is at the level (+2/+1), 1.03 eV above the valence-band top and 3.72 eV below the conduction-band bottom. That isn't among the levels above, since the state at a charge of +1 misses being stable by 0.00 eV where it comes nearest. In that state, with one unpaired electron and 81% of the atoms' spin on one O, it has 4 O at 1.50 to 1.59 Å, where Ta had 6 O at 1.83 to 2.15 Å (of which 3 O are now 3.44 to 3.56 Å away), and lies 1.6 Å off the site.", "In such a compound of Ta, HSE06's gap may be too wide as well as too narrow, and the levels' depths err with it.", "At a charge of +2, some of the holes are in a bond between the host's own O atoms. In HSE06 the lowest such bond that we found in the perfect crystal, calculated likewise, has its own level (+2/0) 0.67 eV above the valence-band top."], "on DD-RSH-CAM": ["Our DFT code then relaxed the perfect cell and five of the defect's structures in DD-RSH-CAM, on the same lattice. The perfect cell's atoms moved by up to 0.07 Å, which gained 0.39 eV, and the defect's structures were given the same moves beforehand. The valence-band top and the gap of 5.64 eV are DD-RSH-CAM's by our DFT code for the crystal's own cell, whose atoms were relaxed likewise, but on a k-mesh and with its symmetry kept. That widened the gap by 0.02 eV. DD-RSH-CAM's share of exact exchange falls from 100% at short range to 19% at long range, which is the inverse of the crystal's electronic permittivity, and is half way between at 0.3 Å. Where a band edge is made of d levels whose shell isn't full, DD-RSH-CAM's gap can be far too wide: by 1 to 3 eV in the monoxides from MnO to NiO (Liu et al., 2020, J. Phys.: Condens. Matter 32, 015502). In our tests it is 0.7 eV too wide in TiO₂, whose shell is empty, and in LiCoO₂, whose cobalt has no moment, it is 6.5 eV where HSE06 gives 4.2.", "The study in r²SCAN has these doubts. At a charge of +1, but for the move of the valence-band top to HSE06's, holes are bound hardly more deeply than in the perfect crystal, if at all, and may lie on the host. So that charge isn't counted. Whether a charge more positive than 0 is stable isn't known, since that turns on an energy that this method can't give. The hybrid started only from its structures, so a level beside a charge of +1 isn't settled here either.", "At each structure's end our DFT code searched for a lower electronic state, with the net spin free. The atoms were held in that search, so it can miss a state that is lower only once they have moved. For the states that count it found none more than 0.03 eV lower.", "With r²SCAN, VASP also relaxed the states that are stable or nearly so in a larger supercell, of 168 atoms whose images lie 12.8 Å apart, and corrected them likewise. That changed their energies by +0.27 eV at +2, +0.04 eV at +1, −0.01 eV at 0, +0.01 eV at −1 and +0.11 eV at −2. DD-RSH-CAM wasn't run in that cell, and its energies at those charges are given the same changes. A still larger cell might move a level by up to as much again, either way. Any other charge takes the change of the nearest one that was repeated.", "As the Fermi level rises through the gap, the defect's charge seems to go from +2 to +1, then 0, then −2. (+2/+1) isn't settled, and came out 1.41 eV above the valence-band top and 4.24 eV below the conduction-band bottom. (+1/0) isn't settled, and came out 1.89 eV above the valence-band top and 3.75 eV below the conduction-band bottom. (0/−2) lies 5.08 eV above the valence-band top and 0.57 eV below the conduction-band bottom. It takes more than one electron at once (negative U), and there the charge −1 lies 0.72 eV higher.", "Counting from the valence-band top, the study from r²SCAN's energies, in HSE06's gap of 4.7 eV, has (+2/+1) at 0.83 eV; (+1/0) at 1.03 eV; (0/−2) at 4.18 eV. That puts (+2/+1) 3.91 eV, (+1/0) 3.71 eV and (0/−2) 0.56 eV below HSE06's conduction-band bottom. Not all of that study's levels are settled.", "At a charge of 0, it has 4 O at 1.48 to 1.58 Å, where Ta had 6 O at 1.82 to 2.14 Å (of which 3 O are now 3.47 to 3.68 Å away), and lies 1.6 Å off the site. At a charge of +1, with one unpaired electron and 84% of the atoms' spin on one O, it has 4 O at 1.49 to 1.57 Å, where Ta had 6 O at 1.82 to 2.14 Å (of which 3 O are now 3.48 to 3.60 Å away), and lies 1.7 Å off the site. At a charge of +2, it has 4 O at 1.50 to 1.62 Å, where Ta had 6 O at 1.82 to 2.14 Å (of which 2 O are now 2.50 to 3.09 Å away), and lies 0.7 Å off the site, and one O atom has moved 1.3 Å towards the defect's site, and two O have formed a bond of 1.42 Å. At a charge of −2, it has 3 O at 1.58 to 1.67 Å, where Ta had 6 O at 1.82 to 2.14 Å (of which 3 O are now 2.67 to 2.73 Å away), and lies 0.5 Å off the site.", "The defect's own relaxation in DD-RSH-CAM gained 0.11 eV at +2, 0.18 eV at +1, 0.17 eV at 0, 0.09 eV at −1 and 0.08 eV at −2.", "The following capture's numbers are only for information, and aren't settled, since its level isn't. At a charge of +1 the defect can capture an electron from the conduction-band bottom, which frees 3.75 eV. The atoms then move, by 3.3 amu^½ Å in mass-weighted distance, and give 1.79 eV to phonons, so the emission peaks at 1.97 eV. Of that relaxation, 0.32 eV is the correction for the cell's size, mostly for the ions' polarisation beyond it. The motion and its forces are only those within the cell. By the forces that set off that motion, the phonons' mean energy is 61 meV, and so the Huang–Rhys factor is 29. That makes the band 0.78 eV wide at half its height in the cold, and 0.85 eV at 300 K. The two states' parabolas cross 0.54 eV up, which is the classical barrier to capture without light. Any error in DD-RSH-CAM's gap passes into these energies.", "The search can miss holes that are trapped on separate anions, and the hybrid was given a further start for them only where its notes say so, on one choice of atoms. So a state with several holes may lie lower than any here, by some tenths of an eV or more, which would move or add levels on the valence band's side.", "At a charge of +2, some of the holes are in a bond between the host's own O atoms. In DD-RSH-CAM the lowest such bond that we found in the perfect crystal, calculated likewise, has its own level (+2/0) 1.27 eV above the valence-band top."]}, "run_times": ["HSE06 single point, with a search for lower states, in our DFT code, 2 runs (70 atoms): 444 to 677 s each on 8 vCPUs (AMD EPYC).", "HSE06 relaxation, with a search for lower states, in our DFT code (70 atoms): 16 s on one H200.", "HSE06 band edges of the host in our DFT code (14 atoms): 24 s on 16 vCPUs (AMD EPYC).", "HSE06 relaxation of the host's own cell in our DFT code (14 atoms): 191 s on 8 vCPUs (Intel Xeon).", "HSE06 band edges of the host in our DFT code (14 atoms): 157 s on 8 vCPUs (Intel Xeon).", "HSE06 relaxation, with a search for lower states, in our DFT code, 5 runs (70 atoms): 752 to 2,005 s each on 8 vCPUs (Intel Xeon).", "DD-RSH-CAM single point, with a search for lower states, in our DFT code, 2 runs (70 atoms): 267 to 620 s each on 8 vCPUs (AMD EPYC).", "DD-RSH-CAM relaxation, with a search for lower states, in our DFT code, 6 runs (70 atoms): 625 to 2,352 s each on 8 vCPUs (AMD EPYC, Intel Xeon).", "DD-RSH-CAM band edges of the host in our DFT code (14 atoms): 86 s on 16 vCPUs (AMD EPYC).", "DD-RSH-CAM relaxation of the host's own cell in our DFT code (14 atoms): 487 s on 8 vCPUs (Intel Xeon).", "DD-RSH-CAM band edges of the host in our DFT code (14 atoms): 159 s on 8 vCPUs (AMD EPYC).", "HSE06 single point of a reference in our DFT code, 2 runs (1 to 4 atoms): 20 to 27 s each on 8 vCPUs (AMD EPYC).", "r²SCAN single point, with a search for lower states, in our DFT code, 5 runs (70 atoms): 41 to 78 s each on 8 vCPUs (AMD EPYC, Intel Xeon).", "r²SCAN single point of a reference in our DFT code, 2 runs (1 to 4 atoms): 3 to 4 s each on 8 vCPUs (AMD EPYC).", "G₀W₀ of the host in our DFT code (14 atoms): 18 s on 16 vCPUs (AMD EPYC).", "G₀W₀ of a doped supercell in our DFT code (70 atoms): 231 s on 16 vCPUs (Intel Xeon)."]}